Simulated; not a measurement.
{"formula": "LiAlH4", "space_group": "I4_1/a", "property": "effective masses", "method": {"name": "r²SCAN+rVV10 without spin–orbit coupling or phonons, as the bare bands' conductivity masses, averaged over each edge's carriers at 300 K", "program": "The DFT code and BoltzTraP2 26.3.1", "known_error": "In our tests against HSE06 with spin–orbit coupling, r²SCAN's mean masses were 8% off for the electrons of 12 semiconductors and 13% off for the holes of nine, which were mostly too light."}, "notes": ["A carrier's mass is the harmonic mean over directions.", "The distance to the next band is the least at one k-point, among the states within 0.1 eV of the edge.", "Coordinates of k are in the reciprocal axes of the conventional cell.", "The remaining notes are on the crystal's structure and ground state.", "The gap in r²SCAN+rVV10 is typically 20 to 30% too narrow, by our tests."], "structure": {"origin_choice": 2, "cell": {"a": 4.545, "c": 10.203}, "sites": [["Li", "4a", 0, 0.25, 0.125], ["Al", "4b", 0, 0.25, 0.625], ["H", "16f", 0.1745, 0.0036, 0.292]], "relaxed_in": "r²SCAN+rVV10", "starting_structure": "a calculated one from the Materials Project"}, "values": {"electron_mass_mₑ": 0.55, "electron_masses_by_direction_mₑ": {"in the ab plane": 0.4, "along c": 2.5}, "electron_density_of_states_mass_mₑ": 1.0, "effective_density_of_conduction_states_at_300_K_per_cm3": 2.7e+19, "conduction_bottom_at": "near k = (0, 0, 0.25)", "distance_to_the_next_conduction_band_eV": 0.48, "hole_mass_mₑ": 2.7, "hole_masses_by_direction_mₑ": {"in the ab plane": 2.0, "along c": 8.6}, "hole_density_of_states_mass_mₑ": 5.3, "effective_density_of_valence_states_at_300_K_per_cm3": 3.1e+20, "valence_top_at": "Γ", "distance_to_the_next_valence_band_eV": 0.25}, "ground_state": {"method": "r²SCAN+rVV10", "program": "dft", "energy_above_hull_meV_per_atom": 35, "magnetic_order": "none"}, "notes_on_the_results": {"notes": ["The valence band comes within 0.02 eV of its top at a point near k = (0, 0, 0.25) too.", "The remaining notes are on the crystal's structure and ground state.", "The crystal's relaxation began in space group C2/c with 12 atoms in the primitive cell, and ended within 0.03 Å of the higher symmetry of space group I4_1/a.", "The crystal lies 35 meV per atom above another structure of this formula, one from our own calculations in space group P2_1/c."]}, "run_times": {"this_property": ["r²SCAN+rVV10 single point with band energies, 5 runs (12 atoms, 75 k-points): from 5 s (bands at 153 k-points) to 8 s (bands at 279 k-points) on 16 vCPUs (AMD EPYC), summing to 33 s.", "r²SCAN+rVV10 single point with band energies (12 atoms, 75 k-points, bands at 1 k-point): 5 s on 4 vCPUs (AMD EPYC).", "BoltzTraP2, band interpolation and Boltzmann transport (12 atoms, 6 bands, 669 irreducible k-points): 10 s on 4 vCPUs (Intel Xeon).", "Together these used 9.8 vCPU-minutes."]}}